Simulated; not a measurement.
{"material": "amorphous Si₇₄P₁₁B₈Al₇ oxide", "family": "silicate glasses and oxynitrides", "design": {"base": "Si", "second": "B", "second_percent": 8, "third": "Al", "third_percent": 7, "fourth": "P", "fourth_percent": 11, "nitrogen": 0}, "nominal_atomic_percent": {"Al": 2.35, "B": 2.68, "O": 66.44, "P": 3.69, "Si": 24.83}, "method": "One cell of this glass, which learned potentials quenched from the melt and DFT then relaxed. One cell's values scatter about the glass's. Springs kept the hot anions from pairing. So fast a quench leaves more disorder than a real glass has, and the composition may really crystallise or unmix. VASP then calculated the cells in r²SCAN+rVV10 at one k-point, without spin. A cell counts as relaxed if no force is over 0.15 eV/Å. A learned potential proposes how the ions follow a strain or a field, and directions in which it slides are pinned. That can leave one cell's modulus a fifth too high. The moduli are Voigt's averages, an upper bound. Neighbours are counted within 1.32 times the cation's usual distance to its three nearest anions, and their means are over the cations. The mean bond length averages each kind of bond's median. The formation energy is from the elements' crystals and molecules, whose runs had their own cutoff and k-meshes, with no correction. The electrons' responses are plain r²SCAN's. The spectrum is of independent electrons on a finer mesh, with the empty bands raised by HSE06's shift. Tauc's line is fitted where α is 30,000 to 200,000 per cm, and no gap is given where it ends well below the cells' lowest transitions. The index is at 633 nm, from ε∞ in a finite field, with that spectrum's dispersion.", "check_against_measurements": {"summary": "Against measurements on dense films and bulk glasses of oxides and oxynitrides, this method's mean error, and its root-mean-square error in a change, were: density 1% low and 5% (45 cases); Young's modulus 18% low and 21% (29 cases); index 1% high and 3% (34 cases); dielectric constant κ 3% low and 37% (76 cases); Tauc gap 13% low and 23% (31 cases, and 1 with no value). Over amorphous materials of all sorts, they were 1% high and 2% for 50 bond lengths, and 1% high and 13% for 53 coordination numbers. No formation energy or thermal conductivity was compared.", "properties": {"density": {"bar": "met", "least_change_taken_as_resolved": "12%"}, "Young's modulus": {"bar": "missed, with an error in a change of 21% (23% among films), against a bar of 11% and 64% for predicting no change", "least_change_taken_as_resolved": "26%"}, "refractive index": {"bar": "missed, with an error in a change of 4.1% among films, against a bar of 3.5% and 19% for predicting no change", "least_change_taken_as_resolved": "7%"}, "dielectric constant κ": {"bar": "missed, with an error in a change of 37% (45% among films), against a bar of 15% and 90% for predicting no change", "least_change_taken_as_resolved": "57%"}, "Tauc gap": {"bar": "missed, with an error in a change of 23%, against a bar of 9% and 39% for predicting no change", "least_change_taken_as_resolved": "26%"}, "mean bond length": {"bar": "missed, with an error in a change of 2.7% among films, against a bar of 2% and 22% for predicting no change", "least_change_taken_as_resolved": "4%"}, "mean coordination number": {"bar": "missed, with an error in a change of 13% (15% among films), against a bar of 10% and 69% for predicting no change", "least_change_taken_as_resolved": "17%"}}}, "atoms_in_the_cell": {"Al": 2, "B": 3, "O": 65, "P": 3, "Si": 25}, "density_g_per_cm3": 2.273, "youngs_modulus_gpa": 61.85, "mean_coordination": 3.909, "mean_bond_length_angstrom": 1.603, "formation_energy_ev_per_atom": -2.864, "bulk_modulus_gpa": 32.976, "shear_modulus_gpa": 26.044, "failures": [], "structure_from_the_learned_potential": {"cubic_cell_side_angstrom": 11.232, "positions_angstrom": {"Al": [[11.063, 5.528, 1.876], [2.355, 8.533, 9.622]], "B": [[9.406, 5.124, 10.815], [3.875, 11.117, 9.623], [8.856, 3.068, 9.048]], "O": [[0.113, 4.025, 2.7], [6.99, 11.079, 0.729], [3.153, 10.041, 9.851], [0.545, 5.435, 8.486], [10.843, 1.294, 6.109], [9.475, 10.621, 1.366], [3.499, 0.858, 8.677], [1.504, 1.373, 10.246], [5.108, 7.504, 9.374], [3.595, 1.109, 3.691], [0.667, 8.789, 9.354], [0.63, 11.023, 7.907], [0.329, 7.513, 6.846], [10.229, 8.368, 0.276], [1.67, 7.834, 4.585], [10.046, 5.343, 6.602], [9.865, 2.816, 7.989], [9.314, 3.17, 5.557], [1.015, 1.778, 3.787], [3.289, 7.931, 2.594], [7.386, 4.617, 6.674], [7.593, 10.264, 3.164], [9.621, 6.526, 2.526], [4.976, 0.198, 10.4], [5.061, 1.462, 1.531], [4.828, 4.386, 5.858], [8.166, 8.558, 9.923], [9.757, 9.497, 7.908], [2.258, 5.135, 6.534], [5.623, 8.451, 3.366], [9.521, 6.958, 8.444], [2.621, 2.964, 2.121], [10.264, 10.705, 10.08], [7.959, 7.836, 4.067], [2.078, 0.598, 5.82], [8.648, 5.563, 4.524], [3.118, 5.667, 4.125], [8.484, 1.138, 6.707], [10.537, 5.042, 0.276], [9.018, 4.086, 9.896], [0.268, 9.867, 5.551], [2.756, 0.576, 1.196], [10.272, 7.608, 4.682], [4.975, 9.23, 7.568], [0.768, 10.44, 0.652], [2.78, 3.131, 5.119], [5.001, 6.788, 6.922], [5.236, 7.569, 0.851], [3.687, 3.001, 10.14], [7.485, 8.482, 7.423], [6.675, 11.088, 7.822], [7.84, 8.541, 1.218], [7.786, 2.197, 8.982], [8.548, 6.209, 11.007], [6.134, 2.349, 6.933], [1.88, 3.056, 8.226], [2.913, 7.404, 10.822], [3.092, 5.229, 8.985], [4.716, 10.035, 1.519], [6.575, 9.787, 5.458], [2.986, 7.915, 8.072], [1.175, 6.468, 2.375], [0.384, 1.792, 1.269], [5.475, 4.25, 8.528], [4.787, 5.355, 10.871]], "P": [[9.15, 6.905, 3.9], [9.667, 2.099, 6.616], [4.495, 7.739, 7.919]], "Si": [[8.72, 8.368, 8.432], [7.156, 1.375, 7.696], [3.567, 1.611, 2.135], [4.316, 4.416, 9.661], [2.628, 2.064, 9.302], [1.325, 0.726, 0.491], [5.887, 3.985, 6.994], [1.92, 4.692, 8.045], [0.982, 2.732, 2.455], [11.01, 9.99, 8.825], [7.959, 10.14, 1.593], [8.78, 4.713, 5.899], [2.318, 6.915, 3.382], [10.773, 6.351, 7.632], [5.382, 0.057, 0.719], [2.397, 1.664, 4.632], [8.697, 7.807, 0.037], [3.285, 4.644, 5.374], [6.894, 9.112, 4.038], [0.393, 8.243, 5.42], [10.505, 9.983, 0.297], [0.685, 0.001, 6.326], [6.44, 9.659, 7.058], [4.446, 6.962, 10.811], [4.68, 8.506, 2.048]]}}, "structure_relaxed_by_dft": {"cubic_cell_side_angstrom": 11.197, "positions_angstrom": {"Al": [[11.019, 5.511, 1.874], [2.33, 8.494, 9.605]], "B": [[9.36, 5.107, 10.784], [3.863, 11.067, 9.572], [8.834, 3.056, 9.021]], "O": [[0.088, 4.006, 2.701], [6.995, 11.074, 0.7], [3.135, 9.996, 9.825], [0.546, 5.42, 8.48], [10.821, 1.306, 6.095], [9.47, 10.585, 1.388], [3.48, 0.835, 8.614], [1.495, 1.344, 10.2], [5.088, 7.455, 9.341], [3.608, 1.121, 3.669], [0.646, 8.749, 9.336], [0.631, 10.987, 7.886], [0.331, 7.509, 6.837], [10.182, 8.327, 0.275], [1.678, 7.821, 4.576], [10.026, 5.342, 6.575], [9.829, 2.818, 7.947], [9.295, 3.168, 5.519], [1.02, 1.751, 3.766], [3.276, 7.932, 2.57], [7.374, 4.589, 6.663], [7.547, 10.276, 3.156], [9.587, 6.515, 2.513], [4.972, 0.195, 10.338], [5.057, 1.486, 1.494], [4.809, 4.364, 5.856], [8.111, 8.542, 9.903], [9.704, 9.477, 7.892], [2.235, 5.132, 6.504], [5.609, 8.428, 3.356], [9.493, 6.936, 8.443], [2.6, 2.963, 2.097], [10.232, 10.681, 10.063], [7.964, 7.857, 4.047], [2.093, 0.6, 5.809], [8.601, 5.575, 4.515], [3.138, 5.671, 4.106], [8.458, 1.138, 6.679], [10.494, 5.036, 0.278], [8.988, 4.086, 9.851], [0.254, 9.85, 5.522], [2.756, 0.577, 1.186], [10.254, 7.572, 4.667], [4.943, 9.186, 7.556], [0.786, 10.378, 0.655], [2.761, 3.138, 5.086], [4.96, 6.755, 6.892], [5.229, 7.55, 0.842], [3.676, 2.961, 10.104], [7.446, 8.421, 7.397], [6.668, 11.028, 7.823], [7.802, 8.532, 1.234], [7.777, 2.166, 8.967], [8.488, 6.186, 10.989], [6.112, 2.322, 6.918], [1.868, 3.041, 8.184], [2.896, 7.359, 10.796], [3.109, 5.194, 8.944], [4.73, 10.023, 1.504], [6.541, 9.761, 5.45], [2.96, 7.867, 8.061], [1.172, 6.44, 2.377], [0.371, 1.769, 1.258], [5.489, 4.224, 8.522], [4.772, 5.317, 10.859]], "P": [[9.126, 6.898, 3.886], [9.635, 2.1, 6.581], [4.464, 7.7, 7.896]], "Si": [[8.676, 8.337, 8.416], [7.135, 1.352, 7.687], [3.566, 1.623, 2.114], [4.317, 4.376, 9.64], [2.611, 2.04, 9.252], [1.321, 0.707, 0.482], [5.876, 3.96, 6.981], [1.915, 4.679, 8.017], [0.963, 2.718, 2.442], [10.968, 9.96, 8.801], [7.94, 10.134, 1.591], [8.76, 4.708, 5.876], [2.319, 6.908, 3.368], [10.746, 6.341, 7.624], [5.387, 0.079, 0.691], [2.403, 1.66, 4.616], [8.642, 7.781, 0.05], [3.277, 4.645, 5.355], [6.873, 9.106, 4.027], [0.395, 8.225, 5.405], [10.481, 9.938, 0.304], [0.691, 0.01, 6.305], [6.41, 9.613, 7.048], [4.432, 6.922, 10.783], [4.673, 8.495, 2.034]]}}, "run_times": ["melt and quench on the learned potential PET-MAD-S 1.6 (with VASP's single points, to correct its pressure), 6 runs (98 to 104 atoms): 6,299 to 17,530 s each on 4 vCPUs (AMD EPYC).", "r²SCAN+rVV10 relaxation in VASP, 6 runs (98 to 104 atoms): 308 to 650 s each on 16 vCPUs (AMD EPYC).", "r²SCAN response to a field in VASP, 4 runs (98 to 104 atoms): 1,362 to 2,126 s each on 16 vCPUs (AMD EPYC).", "r²SCAN+rVV10 force constants in VASP, 4 runs (98 to 104 atoms): 585 to 857 s each on 16 vCPUs (AMD EPYC, Intel Xeon).", "r²SCAN+rVV10 elastic constants in VASP, 6 runs (98 to 104 atoms): 996 to 1,556 s each on 16 vCPUs (AMD EPYC).", "HSE06 levels in VASP, 4 runs (98 to 104 atoms): 162 to 208 s each on 16 vCPUs (AMD EPYC, Intel Xeon).", "r²SCAN optical spectrum in VASP, 4 runs (98 to 104 atoms): 327 to 828 s each on 16 vCPUs (AMD EPYC, Intel Xeon).", "r²SCAN response to a field in VASP (again, by damped steps, as the Born charges had missed their sum rule), 3 runs (98 to 104 atoms): 1,257 to 3,255 s each on 16 vCPUs (AMD EPYC, Intel Xeon)."]}